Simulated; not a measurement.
{"material": "Ca₀.₅Pb₀.₅SnO₃/SrSnO₃ on Ca₀.₅Pb₀.₅SnO₃(001)", "family": "junctions of perovskite oxides", "design": {"substrate": "Ca0.5Pb0.5SnO3", "face": "001", "first": "Ca0.5Pb0.5SnO3", "second": "SrSnO3"}, "junction": "Ca₀.₅Pb₀.₅SnO₃/SrSnO₃ on Ca₀.₅Pb₀.₅SnO₃(001)", "structure": "perovskite", "substrate": "Ca₀.₅Pb₀.₅SnO₃", "face": "(001)", "method": {"program": "dft", "version": "0.2.0 for most permittivities and relaxations of superlattices", "settings": "PAW at 520 eV. Each layer is relaxed in r²SCAN as a strained bulk crystal. Its band edges are those of a dielectric-dependent hybrid, which is PBE0 with its share of exact exchange set once to the inverse of the layer's electronic permittivity in r²SCAN. r²SCAN adds the shifts from a finer k-mesh and from spin–orbit coupling. The potentials at the atoms of an r²SCAN superlattice line up the two layers, whose middles are held while the interfaces relax, and the barriers are the mean of its two interfaces'."}, "check_against_measurements": {"summary": "The barrier for holes was compared with five measured junctions (Schafranek et al., 2011; Treske et al., 2015; Baniecki et al., 2017; Kim et al., 2019; Hoffmann et al., 2026), which are too few for a verdict. Two of the five are photoemission values that their authors think 0.3 and 0.4 eV too small, and two more junctions were left out since laboratories disagree. Its mean error was 0.58 eV in a value, more than the measured values' mean size of 0.34 eV, and 0.43 eV in a change between two junctions, which beats predicting no change (0.73 eV) only through one of the five. Two barriers calculated as 1.1 eV were measured as 0.16 and 0.30 eV, and one calculated as −0.54 eV as 0.15 eV. HSE06, which hadn't been chosen beforehand, did better on the same five, with 0.37 eV in a value and 0.16 eV in a change. The barrier for electrons did worse than predicting no change, with a mean error of 1.2 eV on six junctions, whose values were derived from valence offsets and gaps, or from tunnelling fits that their authors call underestimates (Kim et al., 2017 and 2019; Cho et al., 2021). Alloys and the gaps are unchecked.", "properties": {"barrier for holes": {"bar": "missed, with too few cases, an error in a change of 0.43 eV, against a bar of 0.35 and 0.73 for predicting no change, and an error in a value of 0.58 eV, against a bar of 0.17", "least_change_taken_as_resolved": "0.75 eV"}}, "failed": {"barrier for electrons": "an error in a change of 0.83 eV, against a bar of 0.13 and 0.27 for predicting no change"}}, "warnings": "An alloy is one small ordered cell, the interfaces are undoped, and the atoms don't vibrate. Whether a layer could be grown, or would relax its strain, separate or take another structure, is untested. Each bulk layer keeps a centre of inversion, so a ferroelectric is calculated unpolarised. The superlattice's free planes can polarise. In five junctions with a titanate, barring their moves in the plane changed the r²SCAN line-up by up to 0.05 eV. Relaxed in the DFT code's r²SCAN, eleven alloys' lattice constants lay from 0.1% below to 0.8% above the interpolated ones, so an alloy's strains can be out by that much. Two B cations in equal amounts are in rock-salt order, whose gap may be far from a random alloy's. The layers share an AO plane at one interface and a BO₂ plane at the other, and the barriers are the mean of the two. Those planes leave no charge even where the cations' valences differ, so any electron gas is left out.", "definitions": "The barrier for electrons is the second layer's conduction edge less the first's, and that for holes is the first's valence edge less the second's. Of the four methods, the last is the result, and the only one that the check against measurements speaks of. The substrate only sets the lattice in the plane. Strain is positive under tension, against a lattice that in an alloy is interpolated linearly between calculated ones.", "barriers_from_the_first_layer_into_the_second_eV": {"r²SCAN": {"electrons": -0.398, "holes": 0.853}, "HSE06": {"electrons": -0.434, "holes": 1.153}, "dielectric-dependent hybrid": {"electrons": -0.323, "holes": 1.386}, "that hybrid with spin–orbit coupling": {"electrons": -0.307, "holes": 1.395}}, "calculated_alignment": "staggered (type II)", "layers": [{"material": "Ca₀.₅Pb₀.₅SnO₃", "is_an_ordered_model_of_an_alloy": true, "strains_along_the_cell_vectors_in_the_plane_percent": [0.0, 0.0], "principal_strains_in_the_plane_percent": [0.0, 0.0], "strain_along_the_growth_percent": 0.05, "mean_bonds_A": {"Sn–O": 2.066}, "mean_B_O_B_angles_degrees": {"in the plane": 153.0, "across the plane": 151.9}, "electronic_permittivity_r2scan": 4.71, "share_of_exact_exchange": 0.212, "orbitals_of_the_edges_r2scan": {"valence": {"O 2s": 0.008, "O 2p": 0.685, "Sn 5p": 0.012, "Pb 6s": 0.292}, "conduction": {"O 2s": 0.141, "O 2p": 0.279, "Sn 5s": 0.499, "Ca 4s": 0.023, "Pb 6s": 0.051}}, "gap_eV": {"r²SCAN": 2.291, "HSE06": 2.948, "dielectric-dependent hybrid": 3.36, "that hybrid with spin–orbit coupling": 3.34}, "structure_before_relaxing_A": {"symbols": ["O", "O", "O", "O", "O", "O", "O", "O", "O", "O", "O", "O", "Sn", "Sn", "Sn", "Sn", "Ca", "Pb", "Ca", "Pb"], "cell": [[5.676, 0.0, 0.0], [0.0, 5.676, 0.0], [0.0, 0.0, 8.027]], "positions": [[1.2771, 1.5609, -0.200677], [4.1151, 1.2771, 0.200677], [1.5609, 4.3989, -0.200677], [4.3989, 4.1151, 0.200677], [0.283797, 0.0, 2.00675], [2.554203, 2.838, 2.00675], [1.2771, 1.5609, 4.214177], [4.1151, 1.2771, 3.812823], [1.5609, 4.3989, 4.214177], [4.3989, 4.1151, 3.812823], [-0.283797, 0.0, 6.02025], [3.121797, 2.838, 6.02025], [0.0, 0.0, 0.0], [2.838, 2.838, 0.0], [0.0, 0.0, 4.0135], [2.838, 2.838, 4.0135], [2.838, 0.0, 2.00675], [0.0, 2.838, 2.00675], [2.838, 0.0, 6.02025], [0.0, 2.838, 6.02025]]}, "structure_after_relaxing_A": {"symbols": ["O", "O", "O", "O", "O", "O", "O", "O", "O", "O", "O", "O", "Sn", "Sn", "Sn", "Sn", "Ca", "Pb", "Ca", "Pb"], "cell": [[5.676, 0.0, 0.0], [0.0, 5.676, 0.0], [0.0, 0.0, 8.030872]], "positions": [[1.2339, 1.597333, 7.680123], [3.994058, 1.16583, 0.384128], [1.681942, 4.51017, 7.646745], [4.4421, 4.078667, 0.350749], [0.536506, 0.011333, 2.007718], [2.423896, 3.055433, 2.007718], [1.2339, 1.597333, 4.366185], [3.994058, 1.16583, 3.631309], [1.681942, 4.51017, 4.399564], [4.4421, 4.078667, 3.664687], [5.139494, -0.011333, 6.023154], [3.252104, 2.620567, 6.023154], [-0.0, 0.0, 0.0], [2.838, 2.838, 0.0], [-0.0, 0.0, 4.015436], [2.838, 2.838, 4.015436], [2.892723, -0.226021, 2.007718], [-0.057295, 2.709445, 2.007718], [2.783277, 0.226021, 6.023154], [0.057295, 2.966555, 6.023154]]}}, {"material": "SrSnO₃", "is_an_ordered_model_of_an_alloy": false, "strains_along_the_cell_vectors_in_the_plane_percent": [-0.82, -0.82], "principal_strains_in_the_plane_percent": [-0.82, -0.82], "strain_along_the_growth_percent": 0.62, "mean_bonds_A": {"Sn–O": 2.054}, "mean_B_O_B_angles_degrees": {"in the plane": 157.3, "across the plane": 159.5}, "electronic_permittivity_r2scan": 3.96, "share_of_exact_exchange": 0.253, "orbitals_of_the_edges_r2scan": {"valence": {"O 2p": 0.992, "Sr 4p": 0.005}, "conduction": {"O 2s": 0.241, "O 2p": 0.201, "Sn 5s": 0.458, "Sr 4s": 0.008, "Sr 5s": 0.093}}, "gap_eV": {"r²SCAN": 2.746, "HSE06": 3.668, "dielectric-dependent hybrid": 4.423, "that hybrid with spin–orbit coupling": 4.428}, "structure_before_relaxing_A": {"symbols": ["O", "O", "O", "O", "O", "O", "O", "O", "O", "O", "O", "O", "Sn", "Sn", "Sn", "Sn", "Sr", "Sr", "Sr", "Sr"], "cell": [[5.676, 0.0, 0.0], [0.0, 5.676, 0.0], [0.0, 0.0, 8.134147]], "positions": [[1.2771, 1.5609, -0.203342], [4.1151, 1.2771, 0.203342], [1.5609, 4.3989, -0.203342], [4.3989, 4.1151, 0.203342], [0.283816, 0.0, 2.033537], [2.554184, 2.838, 2.033537], [1.2771, 1.5609, 4.270416], [4.1151, 1.2771, 3.863731], [1.5609, 4.3989, 4.270416], [4.3989, 4.1151, 3.863731], [-0.283816, 0.0, 6.10061], [3.121816, 2.838, 6.10061], [0.0, 0.0, 0.0], [2.838, 2.838, 0.0], [0.0, 0.0, 4.067073], [2.838, 2.838, 4.067073], [2.838, 0.0, 2.033537], [0.0, 2.838, 2.033537], [2.838, 0.0, 6.10061], [0.0, 2.838, 6.10061]]}, "structure_after_relaxing_A": {"symbols": ["O", "O", "O", "O", "O", "O", "O", "O", "O", "O", "O", "O", "Sn", "Sn", "Sn", "Sn", "Sr", "Sr", "Sr", "Sr"], "cell": [[5.676, 0.0, 0.0], [0.0, 5.676, 0.0], [0.0, 0.0, 8.144269]], "positions": [[1.211501, 1.624964, 7.868478], [4.049501, 1.213036, 0.275791], [1.626499, 4.462964, 7.868478], [4.464499, 4.051036, 0.275791], [0.361991, 0.068728, 2.036067], [2.476009, 2.906728, 2.036067], [1.211501, 1.624964, 4.347925], [4.049501, 1.213036, 3.796344], [1.626499, 4.462964, 4.347925], [4.464499, 4.051036, 3.796344], [5.314009, -0.068728, 6.108202], [3.199991, 2.769272, 6.108202], [0.0, -0.0, -0.0], [2.838, 2.838, -0.0], [0.0, -0.0, 4.072134], [2.838, 2.838, 4.072134], [2.867904, -0.152555, 2.036067], [-0.029904, 2.685445, 2.036067], [2.808096, 0.152555, 6.108202], [0.029904, 2.990555, 6.108202]]}}], "superlattice": {"thicknesses_A": {"Ca₀.₅Pb₀.₅SnO₃": 22.1, "SrSnO₃": 26.5}, "atoms_held": [1, 3, 6, 8, 11, 14, 17, 20, 23, 26, 29, 31, 34, 36, 39, 42, 45, 48, 51, 53, 56, 59, 63, 66, 70, 73, 76, 79, 82, 85, 89, 92, 95, 98, 102, 105, 108, 111, 115, 118], "structure_before_relaxing_A": {"symbols": ["O", "O", "O", "O", "O", "O", "O", "O", "O", "O", "O", "O", "O", "O", "O", "O", "O", "O", "O", "O", "O", "O", "O", "O", "O", "O", "O", "O", "O", "O", "O", "O", "O", "Sn", "Sn", "Sn", "Sn", "Sn", "Sn", "Sn", "Sn", "Sn", "Sn", "Sn", "Ca", "Ca", "Ca", "Pb", "Pb", "Pb", "Ca", "Ca", "Pb", "Pb", "Pb", "O", "O", "O", "O", "O", "O", "O", "O", "O", "O", "O", "O", "O", "O", "O", "O", "O", "O", "O", "O", "O", "O", "O", "O", "O", "O", "O", "O", "O", "O", "O", "O", "O", "O", "O", "O", "O", "O", "O", "Sn", "Sn", "Sn", "Sn", "Sn", "Sn", "Sn", "Sn", "Sn", "Sn", "Sn", "Sn", "Sn", "Sr", "Sr", "Sr", "Sr", "Sr", "Sr", "Sr", "Sr", "Sr", "Sr", "Sr", "Sr", "Sr"], "cell": [[5.676, 0.0, 0.0], [0.0, 5.676, 0.0], [0.0, 0.0, 48.553772]], "positions": [[1.2339, 1.597333, 48.203023], [1.2339, 1.597333, 7.680123], [1.2339, 1.597333, 15.710995], [3.994058, 1.16583, 8.415], [3.994058, 1.16583, 16.445872], [1.681942, 4.51017, 48.169645], [1.681942, 4.51017, 7.646745], [1.681942, 4.51017, 15.677617], [4.4421, 4.078667, 8.381621], [4.4421, 4.078667, 16.412493], [0.536506, 0.011333, 2.007718], [0.536506, 0.011333, 10.03859], [0.536506, 0.011333, 18.069462], [2.423896, 3.055433, 2.007718], [2.423896, 3.055433, 10.03859], [2.423896, 3.055433, 18.069462], [1.2339, 1.597333, 4.366185], [1.2339, 1.597333, 12.397057], [1.2339, 1.597333, 20.427929], [3.994058, 1.16583, 3.631309], [3.994058, 1.16583, 11.662181], [3.994058, 1.16583, 19.693053], [1.681942, 4.51017, 4.399564], [1.681942, 4.51017, 12.430436], [1.681942, 4.51017, 20.461308], [4.4421, 4.078667, 3.664687], [4.4421, 4.078667, 11.695559], [4.4421, 4.078667, 19.726431], [5.139494, 5.664667, 6.023154], [5.139494, 5.664667, 14.054026], [3.252104, 2.620567, 6.023154], [3.252104, 2.620567, 14.054026], [3.252104, 2.620567, 22.084898], [0.0, 0.0, -0.0], [0.0, 0.0, 8.030872], [0.0, 0.0, 16.061744], [2.838, 2.838, 8.030872], [2.838, 2.838, 16.061744], [0.0, 0.0, 4.015436], [0.0, 0.0, 12.046308], [0.0, 0.0, 20.07718], [2.838, 2.838, 4.015436], [2.838, 2.838, 12.046308], [2.838, 2.838, 20.07718], [2.892723, 5.449979, 2.007718], [2.892723, 5.449979, 10.03859], [2.892723, 5.449979, 18.069462], [5.618705, 2.709445, 2.007718], [5.618705, 2.709445, 10.03859], [5.618705, 2.709445, 18.069462], [2.783277, 0.226021, 6.023154], [2.783277, 0.226021, 14.054026], [0.057295, 2.966555, 6.023154], [0.057295, 2.966555, 14.054026], [0.057295, 2.966555, 22.084898], [1.211501, 1.624964, 23.845174], [1.211501, 1.624964, 31.989443], [1.211501, 1.624964, 40.133712], [4.049501, 1.213036, 24.396756], [4.049501, 1.213036, 32.541025], [4.049501, 1.213036, 40.685294], [4.049501, 1.213036, 0.275791], [1.626499, 4.462964, 23.845174], [1.626499, 4.462964, 31.989443], [1.626499, 4.462964, 40.133712], [4.464499, 4.051036, 24.396756], [4.464499, 4.051036, 32.541025], [4.464499, 4.051036, 40.685294], [4.464499, 4.051036, 0.275791], [0.361991, 0.068728, 26.157032], [0.361991, 0.068728, 34.301301], [0.361991, 0.068728, 42.44557], [2.476009, 2.906728, 26.157032], [2.476009, 2.906728, 34.301301], [2.476009, 2.906728, 42.44557], [1.211501, 1.624964, 28.46889], [1.211501, 1.624964, 36.613159], [1.211501, 1.624964, 44.757428], [4.049501, 1.213036, 27.917309], [4.049501, 1.213036, 36.061578], [4.049501, 1.213036, 44.205847], [1.626499, 4.462964, 28.46889], [1.626499, 4.462964, 36.613159], [1.626499, 4.462964, 44.757428], [4.464499, 4.051036, 27.917309], [4.464499, 4.051036, 36.061578], [4.464499, 4.051036, 44.205847], [5.314009, 5.607272, 22.084898], [5.314009, 5.607272, 30.229167], [5.314009, 5.607272, 38.373436], [5.314009, 5.607272, 46.517705], [3.199991, 2.769272, 30.229167], [3.199991, 2.769272, 38.373436], [3.199991, 2.769272, 46.517705], [0.0, 0.0, 24.120965], [0.0, 0.0, 32.265234], [0.0, 0.0, 40.409503], [2.838, 2.838, 24.120965], [2.838, 2.838, 32.265234], [2.838, 2.838, 40.409503], [2.838, 2.838, 0.0], [0.0, 0.0, 28.193099], [0.0, 0.0, 36.337368], [0.0, 0.0, 44.481637], [2.838, 2.838, 28.193099], [2.838, 2.838, 36.337368], [2.838, 2.838, 44.481637], [2.867904, 5.523445, 26.157032], [2.867904, 5.523445, 34.301301], [2.867904, 5.523445, 42.44557], [5.646096, 2.685445, 26.157032], [5.646096, 2.685445, 34.301301], [5.646096, 2.685445, 42.44557], [2.808096, 0.152555, 22.084898], [2.808096, 0.152555, 30.229167], [2.808096, 0.152555, 38.373436], [2.808096, 0.152555, 46.517705], [0.029904, 2.990555, 30.229167], [0.029904, 2.990555, 38.373436], [0.029904, 2.990555, 46.517705]]}, "structure_after_relaxing_A": {"symbols": ["O", "O", "O", "O", "O", "O", "O", "O", "O", "O", "O", "O", "O", "O", "O", "O", "O", "O", "O", "O", "O", "O", "O", "O", "O", "O", "O", "O", "O", "O", "O", "O", "O", "Sn", "Sn", "Sn", "Sn", "Sn", "Sn", "Sn", "Sn", "Sn", "Sn", "Sn", "Ca", "Ca", "Ca", "Pb", "Pb", "Pb", "Ca", "Ca", "Pb", "Pb", "Pb", "O", "O", "O", "O", "O", "O", "O", "O", "O", "O", "O", "O", "O", "O", "O", "O", "O", "O", "O", "O", "O", "O", "O", "O", "O", "O", "O", "O", "O", "O", "O", "O", "O", "O", "O", "O", "O", "O", "O", "Sn", "Sn", "Sn", "Sn", "Sn", "Sn", "Sn", "Sn", "Sn", "Sn", "Sn", "Sn", "Sn", "Sr", "Sr", "Sr", "Sr", "Sr", "Sr", "Sr", "Sr", "Sr", "Sr", "Sr", "Sr", "Sr"], "cell": [[5.676, 0.0, 0.0], [0.0, 5.676, 0.0], [0.0, 0.0, 48.553772]], "positions": [[1.194991, 1.617737, 48.213275], [1.2339, 1.597333, 7.680123], [1.228001, 1.603242, 15.708325], [3.994058, 1.16583, 8.415], [3.988428, 1.159389, 16.440882], [1.611332, 4.4436, 48.221108], [1.681942, 4.51017, 7.646745], [1.685221, 4.513836, 15.681285], [4.4421, 4.078667, 8.381621], [4.44644, 4.075415, 16.407221], [0.519796, 0.00998, 2.012366], [0.536506, 0.011333, 10.03859], [0.524963, 0.020505, 18.053926], [2.434633, 3.043147, 2.009096], [2.423896, 3.055433, 10.03859], [2.431457, 3.036764, 18.054329], [1.226136, 1.60032, 4.36147], [1.2339, 1.597333, 12.397057], [1.222411, 1.604137, 20.398734], [3.982744, 1.154512, 3.632663], [3.994058, 1.16583, 11.662181], [3.989429, 1.160215, 19.729328], [1.682671, 4.511227, 4.390297], [1.681942, 4.51017, 12.430436], [1.631951, 4.464342, 20.368081], [4.443226, 4.07439, 3.66259], [4.4421, 4.078667, 11.695559], [4.414802, 4.095338, 19.742239], [5.138378, 5.663528, 6.024586], [5.139494, 5.664667, 14.054026], [3.250405, 2.619151, 6.022816], [3.252104, 2.620567, 14.054026], [3.210417, 2.761141, 22.101853], [0.002892, 0.000991, 0.006852], [0.0, 0.0, 8.030872], [-0.003415, 0.003527, 16.054194], [2.838, 2.838, 8.030872], [2.841681, 2.835653, 16.055292], [-0.007089, 0.001755, 4.018112], [0.0, 0.0, 12.046308], [0.003791, -0.001337, 20.056516], [2.840711, 2.832898, 4.015547], [2.838, 2.838, 12.046308], [2.827188, 2.83001, 20.065814], [2.880297, 5.438389, 2.014512], [2.892723, 5.449979, 10.03859], [2.884312, 5.443012, 18.060124], [5.631945, 2.725709, 1.979199], [5.618705, 2.709445, 10.03859], [5.630799, 2.725635, 18.076207], [2.781161, 0.224437, 6.020717], [2.783277, 0.226021, 14.054026], [0.058267, 2.966831, 6.019637], [0.057295, 2.966555, 14.054026], [0.042137, 2.948033, 22.129241], [1.22909, 1.614445, 23.879969], [1.211501, 1.624964, 31.989443], [1.209897, 1.624632, 40.135783], [4.059977, 1.22554, 24.430683], [4.049501, 1.213036, 32.541025], [4.048103, 1.211208, 40.684954], [3.972389, 1.138293, 0.339966], [1.641544, 4.476596, 23.891065], [1.626499, 4.462964, 31.989443], [1.626479, 4.462535, 40.132703], [4.445354, 4.075402, 24.456181], [4.464499, 4.051036, 32.541025], [4.464593, 4.049079, 40.683762], [4.44176, 4.055074, 0.272887], [0.365166, 0.074397, 26.172795], [0.361991, 0.068728, 34.301301], [0.3618, 0.062289, 42.446351], [2.471434, 2.900783, 26.175998], [2.476009, 2.906728, 34.301301], [2.47435, 2.909101, 42.445022], [1.214922, 1.622933, 28.483563], [1.211501, 1.624964, 36.613159], [1.214908, 1.618543, 44.752112], [4.053861, 1.217817, 27.932412], [4.049501, 1.213036, 36.061578], [4.053143, 1.215772, 44.18904], [1.62454, 4.461478, 28.480512], [1.626499, 4.462964, 36.613159], [1.617578, 4.452001, 44.762408], [4.462494, 4.054451, 27.930098], [4.464499, 4.051036, 36.061578], [4.459247, 4.05208, 44.206688], [5.298537, 5.64986, 22.099747], [5.311808, 5.606339, 30.23525], [5.314009, 5.607272, 38.373436], [5.292029, 5.613114, 46.520398], [3.20282, 2.76989, 30.235853], [3.199991, 2.769272, 38.373436], [3.220965, 2.744661, 46.519424], [-0.004984, -0.003871, 24.139192], [0.0, 0.0, 32.265234], [-0.00072, -0.00128, 40.409616], [2.84785, 2.843145, 24.147151], [2.838, 2.838, 32.265234], [2.837404, 2.837107, 40.409016], [2.816825, 2.817583, -0.007453], [0.000664, 0.000888, 28.204153], [0.0, 0.0, 36.337368], [-0.004387, 0.001269, 44.483085], [2.838403, 2.839207, 28.20572], [2.838, 2.838, 36.337368], [2.839151, 2.832742, 44.480966], [2.865966, 5.529411, 26.17979], [2.867904, 5.523445, 34.301301], [2.865334, 5.520764, 42.442754], [5.647889, 2.685453, 26.182146], [5.646096, 2.685445, 34.301301], [5.645421, 2.684764, 42.443535], [2.803275, 0.144162, 22.104133], [2.809206, 0.153719, 30.235493], [2.808096, 0.152555, 38.373436], [2.800714, 0.143714, 46.515031], [0.029085, 2.991639, 30.235707], [0.029904, 2.990555, 38.373436], [0.034079, 3.007407, 46.490717]]}}, "run_times": ["r²SCAN relaxation of a strained layer in the DFT code, 4 runs (20 atoms): 31 to 77 s each on 16 vCPUs (AMD EPYC).", "r²SCAN bands and permittivity of a strained layer in the DFT code, 2 runs (20 atoms): 83 to 119 s each on 16 vCPUs (AMD EPYC).", "r²SCAN, HSE06, dielectric-dependent hybrid and spin–orbit levels of a strained layer in the DFT code, 2 runs (20 atoms): 110 to 250 s each on 16 vCPUs (AMD EPYC, Intel Xeon).", "r²SCAN relaxation of the superlattice (120 atoms): 203 s on 16 vCPUs (AMD EPYC)."]}